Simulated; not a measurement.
{"formula": "Sr2SnF8", "space_group": "Cm", "property": "effective masses", "method": {"name": "r²SCAN without spin–orbit coupling or phonons, as the bare bands' conductivity masses, averaged over each edge's carriers at 300 K", "program": "The DFT code and BoltzTraP2 26.3.1", "known_error": "We have no test on bands as narrow as its holes', whose masses depend strongly on the functional, and whose real carriers often hop as small polarons, while in our tests the electrons' masses of 12 semiconductors were 8% off HSE06's."}, "notes": ["A carrier's mass is the harmonic mean over directions.", "The distance to the next band is the least at one k-point, among the states within 0.1 eV of the edge.", "Values are capped at 50 mₑ. A heavier mass is only rough, and the interpolation's noise can make it far too light.", "The remaining notes are on the crystal's structure and ground state.", "The gap of a halide in r²SCAN is typically 25 to 35% too narrow, by our tests."], "structure": {"cell": {"a": 6.252, "b": 14.396, "c": 4.02, "beta": 125.55}, "sites": [["Sr", "4b", 0, 0.1691, 0], ["Sn", "2a", 0.4877, 0, 0.0624], ["F", "2a", 0.1696, 0, 0.0897], ["F", "2a", 0.6237, 0, 0.6804], ["F", "4b", 0.0042, 0.2716, 0.4955], ["F", "4b", 0.2699, 0.4039, 0.3077], ["F", "4b", 0.2839, 0.1106, 0.7415]], "relaxed_in": "r²SCAN", "starting_structure": "a calculated one from the Alexandria database"}, "values": {"electron_mass_mₑ": 0.84, "electron_masses_by_direction_mₑ": {"at 4° from c": 0.65, "at 4° from the normal to the bc plane": 0.85, "along b": 1.2}, "electron_density_of_states_mass_mₑ": 0.83, "effective_density_of_conduction_states_at_300_K_per_cm3": 1.9e+19, "conduction_bottom_at": "Γ", "distance_to_the_next_conduction_band_eV": 3.83, "hole_mass_mₑ": 11, "hole_masses_by_direction_mₑ": {"at 5° from a": 4.4, "at 5° from the normal to the ab plane": 30, "along b": "over 50"}, "hole_density_of_states_mass_mₑ": 15, "effective_density_of_valence_states_at_300_K_per_cm3": 1.5e+21, "valence_top_at": "Γ", "distance_to_the_next_valence_band_eV": 0.0}, "ground_state": {"method": "r²SCAN", "program": "dft", "energy_above_hull_meV_per_atom": 36, "magnetic_order": "none"}, "notes_on_the_results": {"notes": ["Holes, whose edge lies at Γ: 4.40 mₑ at 5° from a, 30.3 at 5° from the normal to the ab plane and 84 along b, with a harmonic mean of 11.0. Their density-of-states mass, with all bands and valleys, is 15.3 mₑ. At the edge's own wavevector, the next band lies 0.14 eV lower. Among the states within 0.1 eV of the edge, that vertical distance falls to zero.", "The remaining notes are on the crystal's structure and ground state.", "Another structure of this formula, one from Alexandria in space group C2/m, lies 28 meV per atom below the crystal."]}, "run_times": {"this_property": ["r²SCAN single point with band energies (11 atoms, 72 k-points, bands at 108 k-points): 78 s on 4 vCPUs (Intel Xeon).", "r²SCAN single point with band energies, 4 runs (11 atoms, 72 k-points): from 11 s to 12 s (both of those: bands at 320 k-points) on 16 vCPUs (AMD EPYC), summing to 47 s.", "BoltzTraP2, band interpolation and Boltzmann transport (11 atoms, 7 bands, 623 irreducible k-points): 13 s on 4 vCPUs (Intel Xeon).", "Together these used 19 vCPU-minutes."]}}